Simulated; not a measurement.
{"film": "amorphous In–Ga–Zn oxide (In:Ga:Zn = 3:1:2)", "defect": "one H in an oxygen vacancy", "method": "Plane-wave PAW DFT in VASP 6.6.1, with the potentials In_d, Ga_d_GW, Zn, O and H, at 450 eV, in a periodic amorphous cell of about 72 metal atoms, made self-consistent at the one k-point (¼, ¼, ¼). Each run begins with a rough one in PBEsol, which in a charged cell gives a BRMIX warning, as it starts from neutral atoms. Every run is a single point at a structure that r²SCAN relaxed in our DFT code, in a cell that a learned potential had quenched. A defect's structure is a minimum from a search about one site. It needn't be the lowest there, nor its charge the stable one. The cell has one defect for about 100 O, and a uniform background cancels any charge. Its O are matched to the perfect film's by the least movement, which also names any vacant site, and a distance from the defect is from the nearest of that site and its H. r²SCAN and LAK are meta-GGAs, and HSE06 is a screened hybrid. A shift is a core electron's binding energy, as XPS sees it, less its element's mean in the perfect cell. An initial-state shift has no hole, and is that of the depth of r²SCAN's 1s level, for the metals too. A shift with the hole comes from the cost in total energy of taking an electron from one atom's O 1s, In 3d, Ga 2p or Zn 2p shell and out of the cell, while the valence electrons relax, without spin, and the atoms and the other core electrons are held. That cost less the 1s level's depth is set against its mean over eight O, or two atoms of that metal, drawn at random from the perfect cell, and the difference is added to the initial-state shift. A defect's cell is aligned with the perfect one on the levels of the half of the atoms that lie furthest from the defect. The atoms described are any hydroxyl's O, the nearest metal to any H on metal and, where electrons are trapped, the nearby metal or pair of metals whose spheres gain most s electrons in r²SCAN. Beside an H, those must also match the metals that hold the electrons in our DFT code. If that leaves no O or no metal, the most changed one is added, which is that within 4 Å whose 1s level the defect moves most, up or down. In, Ga and Zn count as bonded to O within 2.65, 2.35 and 2.5 Å, and to H within 2.45, 2.2 and 2.25, and H to O within 1.3.", "film's_making": "The film is modelled by 7 cubic, periodic and stoichiometric cells of 168 atoms, with no surface and no hydrogen of their own. A learned potential cooled each from a melt, at 10 K/ps from 1,900 to 700 K, at no pressure. 1 more of this film's cells was dropped for beginning to crystallise. r²SCAN relaxed the cells to zero pressure, though a cube keeps a shear stress of about 1 GPa, and aged them: it put a vacancy (neutral, and +2) or a proton at each O, or a hydride beside each metal atom, relaxed, undid that and relaxed again, and kept any form that was over 0.04 eV lower with no O–O or metal–metal bond. A wider search can still find lower ones. A sputtered or ALD film isn't made so, and its structure may differ.", "known_errors": "An initial-state shift can have the wrong sign beside a defect: in our first 450 or so defects, r²SCAN's hole added 0.4 to 1.0 eV at a hydroxyl, and took 0.3 to 1.0 eV from a metal with trapped electrons, 0.2 ± 0.1 from a hydride's metal and 0.1 ± 0.2 from an O beside a vacancy. Beside a charged defect that was alone, with no free carriers, the shifts would be roughly 0.2 eV higher for each positive charge and lower for each negative one, which can be 100% of them, and that isn't added. The few drawn atoms leave the zero of the shifts with a hole unsure by about 0.04 eV, or 8% of a shift of 0.5 eV. In five defects' cells, a cutoff of 600 eV or four k-points moved r²SCAN's shifts by at most 0.01 eV, or 2% of their mean size. Between gases, such shifts were within about 5% of those of PySCF with all electrons, though each metal had only two or three gases. No larger cell was tried, and no second code has repeated a film.", "lab_check": "Against hydroxyls' measured O 1s shifts in eight crystalline hydroxides and oxyhydroxides, r²SCAN's were 14% (0.16 eV) off on average, mostly too small, which passes our bar of 25%. LAK's and HSE06's were 12% off. In amorphous InGaZnO₄, ZnGa₂O₄ and ZnAl₂O₄, seven separations of O 1s from a metal's line, less the same in that metal's own oxide, were 92% (0.23 eV) off in r²SCAN, which misses that bar, though the sources themselves scatter by 0.1 to 0.3 eV. The shifts of metal–metal bonds in GaSe and InSe had the right sign and were 33% too small, but are too few for a test. No shift at a vacancy or a hydride was checked.", "series": "XPS shifts: single H atoms in oxygen vacancies in amorphous In–Ga–Zn oxide (In:Ga:Zn = 3:1:2)", "cell": {"name": "cell 5, site 82", "atoms_with_no_defect": "In36 Ga12 Zn24 O96", "side_Å": 13.01, "film's_density_g/cm³": 6.19}, "charge": "+1", "hydrogen_is": "H on metal", "metals_about_the_vacant_site_in_the_perfect_film": "In3", "atoms_within_4_Å_of_the_defect_or_described_below,_by_their_numbers_in_this_cell,_xyz_in_Å": "the vacant site: 0.54 0.12 -0.21; H 167: 0.00 0.00 0.00; In 13: -0.87 -0.40 -1.51; In 25: 1.63 1.56 1.18; In 1: 2.58 -0.89 -1.29; O 133: 0.98 -0.73 -2.62; O 112: 1.10 2.65 -0.46; O 125: 3.18 0.41 0.32; O 93: 1.44 -0.15 2.45; O 86: -2.90 -0.56 -0.54; Zn 54: -2.88 0.68 0.89; O 127: -1.88 0.05 2.58; O 121: -0.68 -2.78 -1.58; O 109: -1.18 1.36 -2.76; O 118: -0.25 -2.83 1.71; In 30: -0.29 -1.24 3.09; O 124: 2.88 1.47 -2.35; O 81: 0.20 2.69 2.28; O 78: -2.28 2.53 0.97; O 144: 3.20 -2.31 0.14; Ga 42: -0.37 -3.69 0.02; In 23: -0.42 3.66 0.47; In 0: 3.36 -1.05 1.91; Zn 51: -1.49 1.98 2.83; Zn 50: 0.80 -2.75 -2.92; O 150: -2.22 -0.97 -3.16", "about_this_form": ["A wider search in r²SCAN has since found a lower form at this site and charge."], "atoms": [{"line": "O 1s of atom 112", "is": "the most changed O within 4 Å", "neighbours_(and_how_many_O_each_metal_has)": "Zn at 1.95 Å (5 O), In at 2.05 Å (5 O), In at 2.05 Å (5 O)", "from_the_defect_Å": 2.61, "in_the_perfect_film": "Zn at 1.95 Å (4 O), In at 2.06 Å (4 O), In at 2.17 Å (6 O), In at 2.31 Å (5 O)", "moved_from_there_Å": 0.85, "initial-state_shift_in_r²SCAN_eV": -0.76, "of_which_the_change_from_the_perfect_film_eV": -0.67, "shift_with_the_hole_eV": {"r²SCAN": -0.83, "LAK": -0.86, "HSE06": -0.87}}, {"line": "In 3d of atom 13", "is": "the nearest metal to an H on metal", "neighbours": "O at 2.18, 2.19, 2.20, 2.26 and 2.38 Å; H at 1.79 Å; nearest metal Zn at 3.04 Å", "from_the_defect_Å": 1.79, "in_the_perfect_film": "O at 2.07, 2.19, 2.22, 2.23, 2.25 and 2.25 Å; nearest metal Zn at 3.05 Å", "moved_from_there_Å": 0.14, "initial-state_shift_in_r²SCAN_eV": -0.04, "of_which_the_change_from_the_perfect_film_eV": 0.23, "shift_with_the_hole_eV": {"r²SCAN": -0.15, "LAK": -0.15, "HSE06": -0.2}}], "other_atoms_within_4_Å": {"columns": "the atom (and its neighbours), its distance from the defect in Å, its initial-state shift in r²SCAN, and the change in that from the perfect film, in eV", "rows": ["In 25 (5 O, was 6 O) 2.29 -0.45 0.21", "In 1 (6 O) 2.52 0.40 0.49", "O 133 (In3Zn) 2.59 0.10 0.33", "O 125 (In3Zn) 2.71 0.28 0.55", "O 93 (In3Zn) 2.83 0.22 0.30", "O 86 (InZn3) 3.01 0.15 -0.20", "Zn 54 (4 O) 3.09 0.19 -0.03", "O 127 (In2Zn2) 3.19 0.13 0.16", "O 121 (In2GaZn, was InGaZn) 3.27 0.25 0.23", "O 109 (InGaZn) 3.30 -0.47 -0.13", "O 118 (InGaZn) 3.32 -0.23 -0.15", "In 30 (5 O) 3.35 0.20 0.21", "O 124 (In2GaZn) 3.45 0.15 -0.36", "O 81 (In2Zn2) 3.53 -0.46 -0.53", "O 78 (In2Zn2) 3.54 0.06 0.20", "O 144 (In3Ga) 3.62 -0.17 0.03", "Ga 42 (4 O) 3.71 -0.13 0.11", "In 23 (5 O, was 4 O) 3.71 -0.49 -0.57", "In 0 (6 O) 3.72 0.12 0.15", "Zn 51 (4 O) 3.76 -0.01 0.16", "Zn 50 (4 O) 3.95 0.65 0.28", "O 150 (In2Zn2) 3.98 0.04 -0.07"]}, "initial-state_shifts_in_r²SCAN_of_the_cell's_95_O": {"mean_change_from_the_perfect_film_of_the_14_within_4_Å_eV": -0.02, "greatest_eV": {"here": 0.87, "at_the_same_sites_in_the_perfect_film": 0.76}, "number_over_+0.8_eV": {"here": 1, "at_the_same_sites_in_the_perfect_film": 0}}, "rough_addition_to_the_shifts_beside_the_defect_if_it_were_alone,_with_no_background_or_free_carriers,_as_a_point_charge_in_the_film's_calculated_static_permittivity_eV": 0.18, "mean_seconds_for_one_hole_on_16_vCPUs,_with_the_last_two_starting_from_r²SCAN's_orbitals": {"the start in PBEsol": 254, "r²SCAN": 422, "LAK": 542, "HSE06": 2318}, "run_times": ["r²SCAN ground state, with core levels and field gradients, in VASP, 2 runs (168 atoms): 627 to 907 s each on 16 vCPUs (AMD EPYC, Intel Xeon).", "single points with a core hole in r²SCAN, then LAK, then HSE06, in VASP, 2 runs (168 atoms): 3,351 to 3,726 s each on 16 vCPUs (AMD EPYC, Intel Xeon).", "LAK ground state, with core levels and field gradients, in VASP (168 atoms): 1,309 s on 16 vCPUs (AMD EPYC).", "HSE06 ground state, with core levels and field gradients, in VASP (168 atoms): 3,032 s on 16 vCPUs (AMD EPYC)."]}